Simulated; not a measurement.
{"formula": "LaPd2Au3", "space_group": "P6/mmm", "property": "electric field gradients and quadrupole couplings", "method": {"name": "r²SCAN", "program": "our DFT code", "known_error": "These runs use's own PAW data, which differ from the ground state's."}, "notes": ["The gradients are for atoms at rest. Vzz is the tensor's principal value of largest size. A coupling is the size of eQVzz/h, for the isotope's tabulated quadrupole moment Q (Stone, IAEA, INDC(NDS)-0833, 2021).", "Spin–orbit coupling is left out, which can move the gradients at and beside Au. In our tests it moved some heavy elements' by next to nothing, and Bi's in Bi₂Se₃ by over half."], "caution": "Some of these results are doubtful; see the notes after them.", "structure": {"cell": {"a": 5.484, "c": 4.579}, "sites": [["La", "1a", 0, 0, 0], ["Pd", "2c", "1/3", "2/3", 0], ["Au", "3g", 0.5, 0, 0.5]], "relaxed_in": "r²SCAN", "starting_structure": "a calculated one from the Open Quantum Materials Database"}, "values": {"sites": {"La": {"Vzz_1e21_V_per_m2": 11.7, "asymmetry": 0.0, "isotope": "139La", "quadrupole_coupling_size_MHz": 58.4, "highest_NQR_line_MHz": 12.5}, "Pd": {"Vzz_1e21_V_per_m2": -7.97, "asymmetry": 0.0, "isotope": "105Pd", "quadrupole_coupling_size_MHz": 127, "highest_NQR_line_MHz": 38.2}, "Au": {"Vzz_1e21_V_per_m2": -23.4, "asymmetry": 0.94, "Vzz_axis": "at right angles to c", "isotope": "197Au", "quadrupole_coupling_size_MHz": 309, "highest_NQR_line_MHz": 176}}}, "ground_state": {"method": "r²SCAN", "program": "our DFT code", "energy_above_hull_meV_per_atom": 55, "magnetic_order": "none"}, "notes_on_the_results": {"notes": ["By Löwdin's projections in our DFT code, Au's d orbitals hold 9.68 electrons, and dxy + dx²−y² − (dxz + dyz)/2 − dz² is +0.03, with z along the axis of Vzz. These counts move charge from anions to cations, so they compare only between sites with like neighbours, and to about 0.03 electron. A positive imbalance makes Vzz more positive, but uneven p orbitals, which aren't counted, often outweigh it.", "The gradient at Pd is what is left of large parts that cancel. In our repeats of gradients over 0.3 × 10²¹ V/m² that passed our other checks, our DFT code's and VASP's sizes differed by over a quarter at 3 of 36 sites of Pd.", "The gradient at Au is less sure than the known error says. Those of linear gold(I) were 11 to 38% too small, and those of square-planar gold(III) up to 1.9 mm/s off, most of all where the measured one is near zero.", "At La and Pd, a coarser mesh of k-points may change the gradient by up to a quarter, or by 0.04 × 10²¹ V/m² where it is small.", "Where the asymmetry is near 1, Vzz's sign and axis say little.", "The remaining notes are on the crystal's structure and ground state.", "The crystal lies 55 meV per atom above another structure of this formula, one built by analogy with a form of CePt₂Au₃, in space group Imm2."]}, "run_times": {"this_property": ["Our DFT code, r²SCAN single point with electric field gradients (6 atoms, 4,050 k-points): 90 s on 4 vCPUs (Intel Xeon).", "Our DFT code, r²SCAN single point with electric field gradients on a coarser k-mesh as a check (6 atoms, 2,016 k-points): 67 s on 4 vCPUs (Intel Xeon).", "Our DFT code, r²SCAN single point (6 atoms, 891 k-points): 15 s on 4 vCPUs (AMD EPYC).", "Together these used 11 vCPU-minutes."]}}